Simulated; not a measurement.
{"formula": "C18H33N3O5", "space_group": "P1", "property": "band gap under pressure", "method": {"name": "r²SCAN+rVV10, from cells of slightly less and more volume with the shape and atoms relaxed, at 0 K", "program": "dft", "known_error": "In our tests of r²SCAN on nine mostly stiff crystals without moments, the gap's dE/d ln V was on average 1.0 eV from the measured one and its dE/dP 7 meV per GPa, though a soft crystal's error per GPa can be many times that."}, "notes": ["Its molecules, chains or layers are only weakly bound to one another, so the modulus, and any slope per GPa, is rough.", "The remaining notes are on the crystal's structure and ground state.", "In a crystal of molecules, the gap in r²SCAN+rVV10 was typically 35 to 45% narrower than by G₀W₀ in our tests."], "caution": "Some of these results are doubtful; see the notes after them.", "values": {"gap_slope_with_pressure_meV_per_GPa": 76.9, "gap_slope_with_log_volume_eV": -0.85, "least_direct_gap_slope_with_log_volume_eV": -0.73, "hydrostatic_bulk_modulus_GPa": 11.1}, "structure": {"cell": {"a": 4.761, "b": 5.784, "c": 19.513, "alpha": 84.29, "beta": 88.26, "gamma": 67.5}, "sites": [["C", "1a", 0, 0, 0], ["C", "1a", 0.0049, 0.7529, 0.0347], ["C", "1a", 0.0847, 0.716, 0.1108], ["C", "1a", 0.0723, 0.4723, 0.1435], ["C", "1a", 0.1182, 0.1113, 0.5433], ["C", "1a", 0.1277, 0.3344, 0.4958], ["C", "1a", 0.1488, 0.1458, 0.6188], ["C", "1a", 0.2048, 0.2363, 0.3059], ["C", "1a", 0.2939, 0.451, 0.8221], ["C", "1a", 0.2958, 0.6536, 0.766], ["C", "1a", 0.306, 0.2467, 0.3777], ["C", "1a", 0.3754, 0.5131, 0.8908], ["C", "1a", 0.4409, 0.0351, 0.2674], ["C", "1a", 0.4619, 0.7737, 0.2926], ["C", "1a", 0.5261, 0.1925, 0.8074], ["C", "1a", 0.8844, 0.5799, 0.5157], ["C", "1a", 0.9044, 0.3901, 0.6385], ["C", "1a", 0.916, 0.613, 0.5914], ["H", "1a", -0.0266, 0.4988, 0.9329], ["H", "1a", -0.0118, 0.212, 0.3071], ["H", "1a", 0.0664, 0.4459, 0.8258], ["H", "1a", 0.1347, 0.6299, 0.5989], ["H", "1a", 0.1386, 0.9854, 0.6518], ["H", "1a", 0.1199, 0.836, 0.7745], ["H", "1a", 0.167, 0.4202, 0.2784], ["H", "1a", 0.2125, 0.0224, 0.0098], ["H", "1a", 0.2563, 0.6037, 0.7157], ["H", "1a", 0.3079, 0.7232, 0.1175], ["H", "1a", 0.2963, 0.9387, 0.5284], ["H", "1a", 0.2347, 0.7682, 0.2944], ["H", "1a", 0.3526, 0.3428, 0.4994], ["H", "1a", 0.3731, 0.1509, 0.6276], ["H", "1a", 0.4802, 0.1454, 0.7571], ["H", "1a", 0.5225, 0.0437, 0.8462], ["H", "1a", 0.5156, 0.6725, 0.765], ["H", "1a", 0.5589, 0.7217, 0.3446], ["H", "1a", 0.5432, 0.3251, 0.1587], ["H", "1a", 0.6624, 0.0505, 0.2711], ["H", "1a", 0.6033, 0.6367, 0.2587], ["H", "1a", 0.7545, 0.1953, 0.8065], ["H", "1a", 0.6609, 0.5736, 0.5067], ["H", "1a", 0.68, 0.3805, 0.6339], ["H", "1a", 0.74, 0.7885, 0.6053], ["H", "1a", 0.7876, 0.733, 0.0275], ["H", "1a", 0.8122, 0.1566, 0.0196], ["H", "1a", 0.8966, 0.7384, 0.4819], ["H", "1a", 0.9675, 0.0107, 0.9444], ["H", "1a", 0.9002, 0.0944, 0.535], ["H", "1a", 0.9304, 0.4149, 0.6924], ["H", "1a", 0.9161, 0.8686, 0.1364], ["H", "1a", 0.8817, 0.2969, 0.4116], ["O", "1a", 0.2425, 0.539, 0.0074], ["O", "1a", 0.359, 0.0678, 0.195], ["O", "1a", 0.5722, 0.2152, 0.3904], ["O", "1a", 0.6113, 0.5495, 0.8987], ["O", "1a", 0.8316, 0.4388, 0.1495], ["N", "1a", 0.0851, 0.3018, 0.4246], ["N", "1a", 0.1762, 0.5163, 0.9406], ["N", "1a", 0.3416, 0.3005, 0.1656]], "relaxed_in": "r²SCAN+rVV10", "starting_structure": "a measured one from the Crystallography Open Database"}, "ground_state": {"method": "r²SCAN+rVV10", "program": "dft", "energy_above_hull_meV_per_atom": 161, "band_gap_eV": 5.08, "magnetic_order": "none"}, "notes_on_the_results": {"notes": ["With 2% less and more volume (steps of 0.02 in ln V), and the shape and atoms relaxed, the pressure changes by +0.24 and −0.20 GPa, which is a bulk modulus of 11.1 GPa. Each 1% of volume changes a by 0.27%, b by 0.41% and c by 0.24%, and the angles too.", "The r²SCAN+rVV10 gap changes by +17 meV when squeezed and by −17 meV when stretched, so dE/d ln V is −0.85 eV and dE/dP is 76.9 meV per GPa.", "The least direct gap changes by +15 meV when squeezed and by −15 meV when stretched, so its dE/d ln V is −0.73 eV and its dE/dP is 66.1 meV per GPa.", "A slope of under 1 eV in the volume is within the method's error, so even its sign is unsure.", "The remaining notes are on the crystal's structure and ground state.", "Its volume ends 7% smaller than in the measured structure from which it began. The calculation leaves out thermal and zero-point expansion."]}, "run_times": {"this_property": ["r²SCAN+rVV10 relaxation in a fixed cell, 11 runs (59 atoms, 84 k-points): from 54 s (1 step) to 5.0 min (12 steps) on 16 vCPUs, summing to 29 min.", "r²SCAN+rVV10 single point with band energies, 3 runs (59 atoms, 20 k-points, bands at 62 k-points): 17 to 52 s each on 16 vCPUs, summing to 99 s.", "Together these used 8.3 vCPU-hours."]}}